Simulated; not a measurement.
{"formula": "Ba4SrAl5Ge", "space_group": "P-6m2", "property": "orbital make-up of the electronic states", "method": {"name": "r²SCAN, with Löwdin's projections of the states", "program": "our DFT code", "known_error": "In our tests on 61 crystals, our DFT code and VASP agreed within 0.05 eV on a centre and 1 point on a share nine times in ten, but another choice of orbitals often changes a share by 10 to 60% of itself, and typically moves a centre by 0.1 eV, or by 0.3 for an early metal's d and 0.7 for a metal's p."}, "notes": ["Our DFT code projects the states on free atoms' orbitals, made orthogonal by Löwdin's method, and our own script averages over energy, so counts and shares are approximate.", "A shell's centre is the mean energy of the middle 80% of its filled states, over all its element's atoms, and its marks are the means around their 10% and 90% points. Its count includes its share of the bonds, so a formally empty shell has one too.", "Energies are from the Fermi level, and states are counted down to −17 eV. A shell may have gaps between its marks, so its centre is a mean and needn't be a level. Weight in a distant band can pull a mark far out, and the centre too.", "Densities of states are of both spins, and are converged to about 5%, except beside narrow peaks and in dips. Those at the Fermi level are averaged over about 0.1 eV, so beside a steep edge they take in its tail.", "The rest of the states lies in shells that aren't named, such as most elements' outer s, or in no orbital, as between the atoms. Most metals' empty p shells aren't projected on, so their neighbours' counts and shares take in part of that weight.", "The empty d shells of Ba and Sr are projected on for the shares, and not for the counts.", "The d shells of Ba and Sr are wide enough to take in part of the neighbours' states, so their weight at the Fermi level can be too high.", "These states are calculated without spin–orbit coupling, which would split Ba 5p."], "structure": {"cell": {"a": 5.95, "c": 10.991}, "sites": [["Ba", "2g", 0, 0, 0.3191], ["Ba", "2h", "1/3", "2/3", 0.1966], ["Sr", "1e", "2/3", "1/3", 0], ["Al", "2i", "2/3", "1/3", 0.319], ["Al", "3k", 0.4905, 0.5095, 0.5], ["Ge", "1a", 0, 0, 0]], "relaxed_in": "r²SCAN", "starting_structure": "a calculated one from the Open Quantum Materials Database"}, "values": {"filled_shells": {"Ba 5p": {"electrons_per_atom": 5.9, "centre_eV": -14.07, "lower_mark_eV": -14.6, "upper_mark_eV": -13.5}, "Al 3p": {"electrons_per_atom": 2.6, "centre_eV": -2.17, "lower_mark_eV": -6.8, "upper_mark_eV": -0.4}, "Ge 4s": {"electrons_per_atom": 1.8, "centre_eV": -7.12, "lower_mark_eV": -7.2, "upper_mark_eV": -6.9}, "Ge 4p": {"electrons_per_atom": 4.2, "centre_eV": -0.87, "lower_mark_eV": -1.6, "upper_mark_eV": -0.3}}, "states_at_the_fermi_level_per_eV_per_atom": 0.25, "mean_states_per_eV_per_atom_in_ranges_from_the_fermi_level": {"−1.5 to 0 eV": 0.75, "−0.3 to 0 eV": 0.55, "0 to 0.3 eV": 0.23, "0 to 1.5 eV": 0.51}, "shares_at_the_fermi_level_percent": {"Al 3p": 41, "Ba 5d": 31, "Ge 4p": 14, "Sr 4d": 5, "the rest": 9}, "states_at_the_fermi_level_per_eV_per_atom_of_its_element": {"Ba 5d": 0.21, "Sr 4d": 0.15, "Al 3p": 0.22, "Ge 4s": 0.004, "Ge 4p": 0.38}}, "ground_state": {"method": "r²SCAN", "program": "our DFT code", "energy_above_hull_meV_per_atom": 13, "magnetic_order": "none"}, "notes_on_the_results": {"notes": ["Within 1.5 eV of the Fermi level the density of states, per eV and atom and averaged over about 0.1 eV, is highest (1.00) at −0.75 eV. It stays above half of that from −1.58 to −0.12 eV, which reaches beyond those 1.5 eV. Within 1.5 eV of the Fermi level it is lowest (0.13) at +0.45 eV."]}, "run_times": {"this_property": ["Our DFT code, r²SCAN single point with density of states, 2 runs (11 atoms, 196 k-points, 1,014-point k-mesh for the density of states): 28 to 29 s each on 16 vCPUs (AMD EPYC).", "Of these, the runs added for the analysis of the shells (methods run: r²SCAN) used 7.7 vCPU-minutes.", "Of these, the runs added for the analysis of the Fermi level (methods run: r²SCAN) used 7.5 vCPU-minutes.", "A calculation may also rest on runs that weren't added for it."]}}